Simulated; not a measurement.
{"formula": "CsTl2WBr8", "space_group": "P2/m", "property": "orbital make-up of the electronic states", "method": {"name": "r²SCAN+U+rVV10 (U = 3 eV on W), with Löwdin's projections of the states", "program": "our DFT code", "known_error": "In our tests on eleven compounds of Cr to Ni, VASP's U, which acts on other orbitals than our DFT code's, gave the d states 1 to 9 points more of the valence edge, in one made the lowest empty state another band's, and moved the d states' centre up by up to 0.4 eV and the anion's p down by up to 0.6 in the five where those were compared, while another choice of orbitals often changes a share by 10 to 60% of itself."}, "notes": ["Our DFT code projects the states on free atoms' orbitals, made orthogonal by Löwdin's method, and our own script averages over energy, so counts and shares are approximate.", "A shell's centre is the mean energy of the middle 80% of its filled states, over all its element's atoms, and its marks are the means around their 10% and 90% points. Its count includes its share of the bonds, so a formally empty shell has one too.", "Energies are from the Fermi level, and states are counted down to −17 eV. A shell may have gaps between its marks, so its centre is a mean and needn't be a level. Weight in a distant band can pull a mark far out, and the centre too.", "The U lowers the filled states of the shell that it acts on and raises the empty ones, so these figures depend on its size.", "Densities of states are of both spins, and are converged to about 5%, except beside narrow peaks and in dips. Those at the Fermi level are averaged over about 0.1 eV, so beside a steep edge they take in its tail.", "The empty d shell of Cs isn't projected on, though those of Ca, Sr and Ba are. So the other atoms' figures take in part of that weight, and can read up to about a fifth higher than they would beside one of those three.", "The rest of the states lies in shells that aren't named, such as most elements' outer s, or in no orbital, as between the atoms. Most metals' empty p shells aren't projected on, so their neighbours' counts and shares take in part of that weight.", "These states are calculated without spin–orbit coupling, which would split Br 4p, Cs 5p, Tl 6p and W 5d.", "The remaining notes are on the crystal's structure and ground state.", "The magnetic orders were compared without spin–orbit coupling, which is strong on W, and can change which is lowest.", "r²SCAN+U+rVV10 can choose the wrong magnetic order, or give one to a crystal that really has none."], "caution": "The crystal's structure or ground state is in some doubt; see the notes after the results.", "values": {"filled_shells": {"Cs 5p": {"electrons_per_atom": 6.0, "centre_eV": -7.38, "lower_mark_eV": -7.5, "upper_mark_eV": -7.2}, "Tl 6s": {"electrons_per_atom": 1.8, "centre_eV": -4.11, "lower_mark_eV": -5.5, "upper_mark_eV": -0.4}, "Tl 6p": {"electrons_per_atom": 1.0, "centre_eV": null, "lower_mark_eV": null, "upper_mark_eV": -1.3}, "W 5d": {"electrons_per_atom": 4.4, "centre_eV": null, "lower_mark_eV": null, "upper_mark_eV": -0.7}, "Br 4p": {"electrons_per_atom": 5.3, "centre_eV": -2.3, "lower_mark_eV": -4.4, "upper_mark_eV": -1.0}}, "states_at_the_fermi_level_per_eV_per_atom": 0.1, "mean_states_per_eV_per_atom_in_ranges_from_the_fermi_level": {"−1.5 to 0 eV": 0.81, "−0.3 to 0 eV": 0.27, "0 to 0.3 eV": 0.17, "0 to 1.5 eV": 0.11}, "shares_at_the_fermi_level_percent": {"Br 4p": 66, "Tl 6s": 29, "W 5d": 3, "Tl 6p": 1, "the rest": 1}, "states_at_the_fermi_level_per_eV_per_atom_of_its_element": {"Tl 6s": 0.18, "Tl 6p": 0.006, "W 5d": 0.041, "Br 4p": 0.1}}, "structure": {"cell": {"a": 6.262, "b": 9.881, "c": 7.197, "beta": 114.21}, "sites": [["Cs", "1a", 0, 0, 0], ["Tl", "2k", 0, 0.2357, 0.5], ["W", "1b", 0, 0.5, 0], ["Br", "2m", 0.3257, 0, 0.6828], ["Br", "2n", 0.223, 0.5, 0.7797], ["Br", "4o", 0.2699, 0.3167, 0.2271]], "relaxed_in": "r²SCAN+U+rVV10 (U = 3 eV on W)", "starting_structure": "a calculated one from the Alexandria database"}, "ground_state": {"method": "r²SCAN+U+rVV10", "program": "our DFT code", "energy_above_hull_meV_per_atom": 103, "magnetic_order": "antiferromagnetic"}, "notes_on_the_results": {"notes": ["Part of Tl 6p lies far down, among the s bands, which pull its lower mark down to −14.8 eV, and can pull its centre too, which comes out at −4.97 eV, so neither is given as a value.", "Part of W 5d lies far down, among the s bands, which pull its lower mark down to −7.5 eV, and can pull its centre too, which comes out at −3.49 eV, so neither is given as a value.", "Within 1.5 eV of the Fermi level the density of states, per eV and atom and averaged over about 0.1 eV, is highest (1.63) at −1.25 eV. It stays above half of that from −2.48 to −0.93 eV, which reaches beyond those 1.5 eV. Within 1.5 eV of the Fermi level it is lowest (0.000) at the upper end of that range.", "The remaining notes are on the crystal's structure and ground state.", "The electrons with a U may settle in several states, and this is the lowest that a search found in this cell.", "The crystal comes out as a metal with its U, which suits insulators: a U favours moments, and an order of charges or orbitals that would open a gap can be missed."]}, "run_times": {"this_property": ["Our DFT code, r²SCAN+U+rVV10 single point with density of states (24 atoms, 108 k-points, 480-point k-mesh for the density of states, spin-polarised): 1.9 min on 16 vCPUs (AMD EPYC)."]}}